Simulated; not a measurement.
{"formula": "NaAg2BiO4", "space_group": "P4/nmm", "property": "electric field gradients and quadrupole couplings", "method": {"name": "r²SCAN", "program": "dft", "known_error": "In our tests on 74 crystals, 83 quadrupole couplings of various elements lay typically 10% from the measured ones, and within 25% four times in five, though small ones can be far off."}, "notes": ["The gradients are for atoms at rest. Vzz is the tensor's principal value of largest size. A coupling is the size of eQVzz/h, for the isotope's tabulated quadrupole moment Q (Stone, IAEA, INDC(NDS)-0833, 2021, and for Bi arXiv:2503.19488). The gradients are calculated with harder PAW data than usual, which can change the gradients at elements other than Bi by about a tenth.", "Spin–orbit coupling is left out, which can move the gradients at and beside Bi. In our tests it moved some heavy elements' by next to nothing, and Bi's in Bi₂Se₃ by over half.", "The remaining notes are on the crystal's structure and ground state.", "r²SCAN puts Cu's and Ag's filled d levels too high, so such a compound's gap is typically 0.8 to 1.5 eV too narrow, and can close."], "caution": "Some of these results are doubtful; see the notes after them.", "values": {"sites": {"Na": {"Vzz_1e21_V_per_m2": 0.7, "asymmetry": 0.0, "isotope": "23Na", "quadrupole_coupling_size_MHz": 1.77, "highest_NQR_line_MHz": 0.884}, "Ag": {"Vzz_1e21_V_per_m2": 11.9, "asymmetry": 0.65}, "Bi": {"Vzz_1e21_V_per_m2": -37.7, "asymmetry": 0.0, "Vzz_axis": "along c", "isotope": "209Bi", "quadrupole_coupling_size_MHz": 385, "highest_NQR_line_MHz": 64.2}, "O": {"Vzz_1e21_V_per_m2": 9.56, "asymmetry": 0.88, "isotope": "17O", "quadrupole_coupling_size_MHz": 5.92, "highest_NQR_line_MHz": 1.6}}}, "structure": {"origin_choice": 2, "cell": {"a": 7.879, "c": 3.965}, "sites": [["Na", "2a", 0.75, 0.25, 0], ["Ag", "4e", 0, 0, 0.5], ["Bi", "2c", 0.25, 0.25, 0.0359], ["O", "8i", 0.25, 0.0047, 0.3015]], "relaxed_in": "r²SCAN", "starting_structure": "a calculated one, made by putting other elements into a structure from the Materials Project or the Crystallography Open Database and relaxing it with the learned potential PET-OMat"}, "ground_state": {"method": "r²SCAN", "program": "dft", "energy_above_hull_meV_per_atom": 46, "magnetic_order": "none"}, "notes_on_the_results": {"notes": ["By Löwdin's projections, Bi's p orbital along the axis of Vzz holds 0.77 electrons, and the two across it 0.57 each on average. These counts move charge from anions to cations, so they compare only between sites with like neighbours, and to about 0.03 electron. In our tests an imbalance of under 0.2 electron followed the gradient poorly.", "At Na, Ag and O, a coarser mesh of k-points may change the gradient by up to a quarter, or by 0.04 × 10²¹ V/m² where it is small.", "Where the asymmetry is near 1, Vzz's sign and axis say little."]}, "run_times": {"this_property": ["r²SCAN single point with electric field gradients (16 atoms, 704 k-points, 800 eV cutoff): 42 s on 16 vCPUs (Intel Xeon).", "r²SCAN single point with electric field gradients (16 atoms, 350 k-points, 800 eV cutoff): 70 s on 4 vCPUs (Intel Xeon).", "r²SCAN single point (16 atoms, 350 k-points): 48 s on 4 vCPUs (Intel Xeon).", "Together these used 19 vCPU-minutes."]}}